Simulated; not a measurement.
{"formula": "Ba4PtAu", "space_group": "P4/mmm", "property": "electric field gradients and quadrupole couplings", "method": {"name": "r²SCAN", "program": "dft", "known_error": "These runs use's own PAW data, which differ from the ground state's."}, "notes": ["The gradients are for atoms at rest. Vzz is the tensor's principal value of largest size. A coupling is the size of eQVzz/h, for the isotope's tabulated quadrupole moment Q (Stone, IAEA, INDC(NDS)-0833, 2021).", "Spin–orbit coupling is left out, which can move the gradients at and beside Pt and Au. In our tests it moved some heavy elements' by next to nothing, and Bi's in Bi₂Se₃ by over half.", "We haven't compared a gradient at Pt with measurement, so the known error doesn't cover it."], "caution": "Some of these results are doubtful; see the notes after them.", "values": {"sites": {"Ba": {"Vzz_1e21_V_per_m2": -0.95, "asymmetry": 1.0, "isotope": "137Ba", "quadrupole_coupling_size_MHz": 5.42, "highest_NQR_line_MHz": 3.12}, "Pt": {"Vzz_1e21_V_per_m2": -1.81, "asymmetry": 0.0}, "Au": {"Vzz_1e21_V_per_m2": 1.87, "asymmetry": 0.0, "Vzz_axis": "along c", "isotope": "197Au", "quadrupole_coupling_size_MHz": 24.7, "highest_NQR_line_MHz": 12.4}}}, "structure": {"cell": {"a": 5.503, "c": 7.798}, "sites": [["Ba", "4i", 0, 0.5, 0.2415], ["Pt", "1a", 0, 0, 0], ["Au", "1d", 0.5, 0.5, 0.5]], "relaxed_in": "r²SCAN", "starting_structure": "a calculated one from the Alexandria database"}, "ground_state": {"method": "r²SCAN", "program": "dft", "energy_above_hull_meV_per_atom": 36, "magnetic_order": "none"}, "notes_on_the_results": {"notes": ["By Löwdin's projections in the DFT code, Au's d orbitals hold 9.68 electrons, and dxy + dx²−y² − (dxz + dyz)/2 − dz² is +0.01, with z along the axis of Vzz. These counts move charge from anions to cations, so they compare only between sites with like neighbours, and to about 0.03 electron. A positive imbalance makes Vzz more positive, but uneven p orbitals, which aren't counted, often outweigh it.", "The gradient at Pt is what is left of large parts that cancel.", "The gradient at Au is less sure than the known error says. Those of linear gold(I) were 11 to 38% too small, and those of square-planar gold(III) up to 1.9 mm/s off, most of all where the measured one is near zero.", "At Ba and Pt, a coarser mesh of k-points may change the gradient by up to a quarter, or by 0.04 × 10²¹ V/m² where it is small.", "Where the asymmetry is near 1, Vzz's sign and axis say little."]}, "run_times": {"this_property": ["r²SCAN single point with electric field gradients (6 atoms, 1,694 k-points): 98 s on 4 vCPUs (Intel Xeon).", "r²SCAN single point with electric field gradients on a coarser k-mesh as a check (6 atoms, 768 k-points): 38 s on 4 vCPUs (Intel Xeon).", "r²SCAN single point (6 atoms, 392 k-points): 33 s on 4 vCPUs (Intel Xeon).", "Together these used 11 vCPU-minutes."]}}